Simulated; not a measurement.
{"formula": "TlBi3O4I2", "space_group": "Amm2", "property": "refractive index and optical absorption", "method": {"name": "r²SCAN with spin–orbit coupling, by independent particles, with the shift that would give HSE06's gap without the coupling, and without excitons, local fields or phonons", "program": "dft", "known_error": "In our tests it missed 15 measured gaps of compounds of Tl, Pb or Bi by 0.4 eV on average, mostly too low, and eight refractive indices were 4% too high."}, "notes": ["Each transition is smeared by 0.1 eV, which limits how well an onset is placed.", "In our tests on five halides of Tl or Pb, HSE06's gap with the coupling was 0.4 to 1.0 eV narrower than the measured one.", "The remaining notes are on the crystal's structure and ground state.", "The gap in r²SCAN is typically 20 to 30% too narrow, by our tests.", "With spin–orbit coupling a gap in r²SCAN is usually too narrow, so it needn't be nearer the real one than the gap without."], "values": {"refractive_index_at_long_wavelengths": 2.57, "electronic_permittivity": 6.61, "refractive_index_at_589_nm": 2.96, "refractive_index_at_589_nm_by_polarisation": {"along a": 3.1, "along b": 3.07, "along c": 2.68}, "birefringence_at_long_wavelengths": 0.2, "birefringence_at_589_nm": 0.418, "abbe_number": null, "onset_of_direct_absorption_at_1_per_μm_eV": 2.13, "onset_above_band_gap_eV": 0.23, "onset_of_direct_absorption_at_10_per_μm_eV": 2.52, "direct_absorption_at_589_nm_per_μm": 0, "efficiency_of_an_ideal_solar_cell_0.5_μm_thick_by_direct_absorption_percent": 17.0}, "structure": {"cell": {"a": 5.732, "b": 5.715, "c": 14.241}, "sites": [["Tl", "2a", 0, 0, 0], ["Bi", "2a", 0, 0, 0.3051], ["Bi", "2b", 0.5, 0, 0.4575], ["Bi", "2b", 0.5, 0, 0.8056], ["O", "8f", 0.2635, 0.2365, 0.3804], ["I", "2a", 0, 0, 0.6629], ["I", "2b", 0.5, 0, 0.149]], "relaxed_in": "r²SCAN", "starting_structure": "a calculated one, made by putting other elements into a structure from the Materials Project or the Crystallography Open Database and relaxing it with the learned potential PET-OMat"}, "ground_state": {"method": "r²SCAN", "program": "dft", "energy_above_hull_meV_per_atom": 34, "magnetic_order": "none"}, "notes_on_the_results": {"notes": ["Every transition is moved up by 0.46 eV, which without the coupling would make the least direct gap 2.98 eV, as in HSE06. The coupling narrows r²SCAN's least direct gap by 0.86 eV, to 1.67 eV, which the shift makes 2.13 eV. It narrows r²SCAN's band gap by 0.46 eV, and the same change turns the 2.36 eV in HSE06 into 1.90 eV.", "Some polarisation reaches 1 per μm at 2.13 eV, and at 2.27 eV all of them do, a spread of 0.14 eV. By axis, it is first reached at 2.13 eV along a, 2.13 eV along b and 2.27 eV along c.", "Up to 9 eV, the mean ε₂, smoothed by 0.1 eV, has a peak of 7.8 at 4.6 eV.", "The mean index rises by 0.1301 from 656 to 486 nm, for an Abbe number of 15.1, which doesn't count, since the crystal absorbs at or near those wavelengths.", "Sunlight (AM1.5G) offers 17.0 mA/cm² above the band gap of 1.90 eV, of which a film 500 nm thick on a mirror, with no reflection at its front, absorbs 11.6 by direct transitions. With only the radiative loss of a perfect absorber with that gap, a film's efficiency would be 17.0%.", "Without the coupling, by the same functional and shift, absorption would reach 1 per μm at 2.98 eV, which is 0.62 eV above its band gap of 2.36 eV; the index at 589 nm would be 2.65; a film's efficiency would be 3.6%."]}, "run_times": {"this_property": ["r²SCAN single point (10 atoms, 160 k-points): 21 s on 4 vCPUs (Intel Xeon).", "HSE06 single point with band energies (10 atoms, 36 k-points, bands at 6 k-points): 21 s on 16 vCPUs (Intel Xeon).", "r²SCAN+SOC single point with band energies (10 atoms, 36 k-points, with a search for the band edges over many further k-points): 21 s on 16 vCPUs (Intel Xeon).", "r²SCAN+SOC single point with independent-particle optics (10 atoms, 162 k-points, 4,374-point k-mesh for the optics, 204 bands): 30 min on 16 vCPUs (Intel Xeon).", "r²SCAN single point with independent-particle optics (10 atoms, 162 k-points, 4,374-point k-mesh for the optics, 102 bands): 2.7 min on 16 vCPUs (Intel Xeon).", "r²SCAN single point with independent-particle optics (10 atoms, 72 k-points, 102 bands, k·p interpolation between the k-points): 78 s on 4 vCPUs (Intel Xeon).", "Together these used 8.9 vCPU-hours."]}}